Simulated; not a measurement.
{"formula": "Y2Mo3O12", "space_group": "Pba2", "property": "spontaneous polarisation and its reversal", "method": {"name": "r²SCAN, by the Berry phase along a path from a relaxed non-polar structure, at 0 K", "program": "The DFT code, with our own scripts for that structure, the path, the branch and the barrier", "known_error": "No measurement tests this route's polarisation, but those of 22 ferroelectric phases were typically 28% from the measured ones in our tests."}, "notes": ["The reference was relaxed with its symmetry held, and is given with its own axes, origin and order of sites.", "Of four far references that were found, DFT was given only the one that a learned potential, PET-OMat, chose after relaxing each itself. No value here is the potential's.", "References were sought only in the crystal's primitive cell. An antipolar order that needs a larger cell wasn't tried, and could lie far lower, even below the crystal.", "The search can miss a real ferroelectric, as in our tests it did NaNO₂, which reverses by turning its groups.", "The remaining notes are on the crystal's structure and ground state.", "A real form can lie above another if it is made at high pressure or temperature. DFT can also misrank two forms, as r²SCAN puts rutile above anatase, and hcp Co above bcc.", "In a wide-gap oxide of Ti, V, Nb, Ta, Mo or W, the gap in r²SCAN is typically 0 to 15% below the measured edge of absorption, by our tests."], "caution": "Some of these results are doubtful; see the notes after them.", "values": {"spontaneous_polarisation_μC_per_cm2": null, "switching_barrier_upper_bound_meV_per_atom": 63.3, "polar_well_depth_upper_bound_meV_per_atom": 36.0, "ideal_switching_field_upper_bound_MV_per_cm": null, "polarisation_by_this_route_μC_per_cm2": 0, "reference_band_gap_eV": 4.26, "reference_energy_above_the_crystal_meV_per_atom": 36.0, "reference_structure": {"space_group": "P-4b2", "cell": {"a": 11.085, "c": 10.238}, "sites": [["Y", "8i", 0.0453, 0.2424, 0.2567], ["Mo", "4g", 0.2117, 0.7117, 0], ["Mo", "8i", 0.0271, 0.2302, 0.641], ["O", "8i", 0.0382, 0.2714, 0.4756], ["O", "8i", 0.0855, 0.3496, 0.7374], ["O", "8i", 0.0968, 0.8924, 0.3233], ["O", "8i", 0.101, 0.6945, 0.1225], ["O", "8i", 0.1255, 0.7971, 0.6779], ["O", "8i", 0.1431, 0.1974, 0.069]]}}, "structure": {"cell": {"a": 10.319, "b": 10.353, "c": 10.601}, "sites": [["Y", "4c", 0.0067, 0.1876, 0], ["Y", "4c", 0.1878, 0.5038, 0.4744], ["Mo", "4c", 0.0026, 0.7937, 0.38], ["Mo", "4c", 0.205, 0.5119, 0.0936], ["Mo", "4c", 0.2422, 0.7563, 0.7368], ["O", "4c", 0.0065, 0.3726, 0.4284], ["O", "4c", 0.0224, 0.1951, 0.2166], ["O", "4c", 0.1188, 0.1168, 0.4566], ["O", "4c", 0.1141, 0.3854, 0.0278], ["O", "4c", 0.122, 0.8291, 0.8306], ["O", "4c", 0.1279, 0.9945, 0.0476], ["O", "4c", 0.1446, 0.1807, 0.837], ["O", "4c", 0.1546, 0.665, 0.0419], ["O", "4c", 0.1589, 0.8475, 0.4185], ["O", "4c", 0.1695, 0.6421, 0.6363], ["O", "4c", 0.1823, 0.3746, 0.6427], ["O", "4c", 0.1921, 0.5105, 0.2583]], "relaxed_in": "r²SCAN", "starting_structure": "a measured one from the Crystallography Open Database"}, "ground_state": {"method": "r²SCAN", "program": "dft", "energy_above_hull_meV_per_atom": 7, "magnetic_order": "none"}, "notes_on_the_results": {"notes": ["The polarisation is given as this route's and not as the crystal's, since only long routes were found, and those can differ widely in the charge that they carry.", "The polarisation by this route is under 0.3 μC/cm², which the calculation doesn't resolve, and is given as 0. The polarisation by this route is the change from the reference, a non-polar structure halfway to the reversed crystal, on the one branch that the Berry phase follows over 11 points of a path from there to the crystal, which are interpolated and not relaxed. It is the charge that this route carries, and one that moves other atoms, or turns whole molecules, can give another size or the opposite sign.", "The path has a hump, 42% of the way from the crystal to the reference. It may be far smaller or absent on a better path, and another route could be easier. Without the hump, the barrier would be the reference's own height.", "No switching field is given, since the polarisation is under 1 μC/cm².", "The path has a gap at every point that was calculated.", "The search found only far references, which take a large shear, or a shift of over 1.2 Å for some atom or 0.56 Å as a root mean square. A real crystal may well not switch by so long a route.", "The remaining notes are on the crystal's structure and ground state.", "The crystal lies 7 meV per atom above another structure of this formula, one built by analogy with a form of Sm₂Mo₃O₁₂, in space group C2/c."]}, "run_times": {"this_property": ["The learned potential PET-OMat, screening of polarisation-switching paths (68 atoms, 4 paths): 71 s on 4 vCPUs (AMD EPYC).", "r²SCAN relaxation, 2 runs (68 atoms): 10 s (8 k-points, 2 steps) and 3.8 min (3×3×3 k-mesh, 10 steps) on 16 vCPUs.", "r²SCAN single point (68 atoms, 36 k-points): 15 s on 16 vCPUs (AMD EPYC).", "r²SCAN single point with band energies, 2 runs (68 atoms, 8 k-points): 19 s (bands at 12 k-points) and 69 s (bands at 30 k-points) on 16 vCPUs.", "r²SCAN single point with Berry-phase polarisation, 11 runs (68 atoms, 3×3×3 k-mesh): 12 to 65 s each on 16 vCPUs, summing to 6.1 min.", "Together these used 3.2 vCPU-hours."]}}